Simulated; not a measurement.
{"formula": "SiC", "space_group": "R3m", "property": "point defect", "of": {"defect": "C on Si's site", "site": ["Si", "3a", 0, 0, 0.2668]}, "method": {"name": "r²SCAN supercell at one k-point, searched from several starting structures in PBEsol, corrected for its size, and set against HSE06's band edges", "program": "VASP 6.6.1, with our DFT code for the band edges and the permittivity, and pydefect 0.10.1 for the correction", "known_error": "This sort of defect wasn't checked systematically, but donors' levels deeper than 0.1 eV were 0.4 eV from measured ones on average, and anion vacancies' 0.6 eV; formation energies were 0.5 eV off for Schottky and Frenkel pairs, nearly all in halides, and a like calculation of neutral oxygen vacancies was 0.8 eV off."}, "notes": ["An electron that might trap itself beside it wasn't sought. Only the nearest neighbours are listed, so longer bonds may be left out. HSE06 often makes so wide a gap too narrow, by a few tenths of an eV or, in the widest, by over 2 eV, so levels may lie further from one edge or both than is given, and one just inside the true gap may be missed. The edges' error also passes into the formation energies of charged states, and of those with a shallow or localised carrier.", "The remaining notes are on the crystal's structure and ground state.", "The gap in r²SCAN is typically 20 to 30% too narrow, by our tests."], "caution": "Some of these results are doubtful; see the notes after them.", "structure": {"cell": {"a": 3.078, "c": 37.775}, "sites": [["Si", "3a", 0, 0, 0], ["Si", "3a", 0, 0, 0.1334], ["Si", "3a", 0, 0, 0.2668], ["Si", "3a", 0, 0, 0.5334], ["Si", "3a", 0, 0, 0.7334], ["C", "3a", 0, 0, 0.05], ["C", "3a", 0, 0, 0.1833], ["C", "3a", 0, 0, 0.3167], ["C", "3a", 0, 0, 0.5835], ["C", "3a", 0, 0, 0.7835]], "relaxed_in": "r²SCAN", "starting_structure": "a calculated one from the Materials Project"}, "values": {"host_band_gap_eV": 2.85, "stable_charges": [0], "transition_levels": [], "formation_energy_with_fermi_level_at_valence_band_top_eV": {"0": 3.29}, "formation_energy_with_fermi_level_in_mid_gap_eV": 3.29, "growth_for_these_energies": {"favours_the_defect": "most", "chemical_potentials_from_elements_at_0_K_eV": {"C": 0.0, "Si": -0.6}, "in_equilibrium_with": ["elemental C"]}, "opposite_growth": {"chemical_potentials_from_elements_at_0_K_eV": {"C": -0.6, "Si": 0.0}, "in_equilibrium_with": ["elemental Si"], "adds_to_formation_energy_eV": 1.2}}, "ground_state": {"method": "r²SCAN", "program": "our DFT code", "energy_above_hull_meV_per_atom": 0, "magnetic_order": "none"}, "notes_on_the_results": {"notes": ["Charges from +2 to −2 were calculated, in a supercell of 120 atoms whose images lie 10.7 Å apart. There, at one mean-value k-point, away from Γ, VASP relaxed 17 defect structures with PBEsol, and then, with r²SCAN, the best at each charge that the defect held. A relaxation stops, often at its first step in the second functional, once it is predicted to gain under 4 meV more in the first or 8 meV in the second, and that gain is counted. One that runs out of steps may have up to 50 meV left. The size correction (after Kumagai and Oba) uses a static permittivity of 9.8 to 10.3 by axis. Of three sites it is on the one that is lowest at a charge of 0, by 0.04 and 0.05 eV in PBEsol. Its other charges were started only there, and on another site its levels may differ. Of the five sites that Si has, only three were calculated.", "Aligned by the mean electrostatic potential, HSE06's valence-band top lies 0.49 eV below r²SCAN's, and its conduction-band bottom 0.03 eV above r²SCAN's, whose gap is 2.34 eV with the supercell's settings. Unless it is said below, a deep level stays put while those edges move, so its depth changes by that edge's shift.", "The defect is neutral at every Fermi level, with no level in the gap.", "At a charge of 0, it has 4 C at 1.67 Å, where Si had 4 C at 1.89 Å.", "With the Fermi level at the valence-band top, the formation energy is 4.70 eV at a charge of +2 and 10.58 eV at −2. By these runs those charges are never stable, and in a larger cell the defect may not keep them.", "The remaining notes are on the crystal's structure and ground state.", "Another structure of this formula is level with the crystal within the error of its estimate. The estimate rests on a stored DFT result in VASP's r²SCAN, shifted by a fit to the scale of our DFT code's r²SCAN. Only the shift depends on a structure that a learned potential relaxed."]}, "run_times": {"this_property": ["Our DFT code, r²SCAN single point (10 atoms, 121 k-points): 5 s on 4 vCPUs (AMD EPYC).", "Our DFT code, HSE06 single point with band energies (10 atoms, 121 k-points, bands at 2 k-points): 2.6 min on 16 vCPUs (AMD EPYC).", "Our DFT code, r²SCAN single point with band energies (10 atoms, 200 k-points, bands at 4 k-points): 7 s on 4 vCPUs (AMD EPYC).", "Our DFT code, r²SCAN DFPT Γ-point phonons, permittivity and Born charges with their ground state (10 atoms, 121 k-points, 256-point k-mesh for the density and further k-points of its own for the field's response): 18 s on 16 vCPUs (AMD EPYC).", "pydefect, finite-size charge corrections, 17 runs: 2 to 3 s each on 4 vCPUs (Intel Xeon), summing to 36 s.", "Its runs, timed or not, include those on the perfect crystal, and any on an element, but not those behind its hull of competing phases."]}}